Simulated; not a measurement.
{"formula": "BeZnSi2P4", "space_group": "I-4", "property": "point defect", "of": {"defect": "As on Si's site", "site": ["Si", "2d", 0, 0.5, 0.75]}, "method": {"name": "HSE06 supercell at one k-point, with the atoms held where r²SCAN left them after a search in PBEsol, and corrected for its size", "program": "VASP 6.6.1, with our DFT code for the band gap and the permittivities, and pydefect 0.10.1 for the correction", "known_error": "Twenty donors' levels were 0.13 eV from measured ones on average, but the eight deeper than 0.1 eV were 0.3 off and the worst 1.2."}, "notes": ["Only the nearest neighbours are listed, so longer bonds may be left out.", "The remaining notes are on the crystal's structure and ground state.", "The gap in r²SCAN is typically 20 to 30% too narrow, by our tests."], "structure": {"cell": {"a": 5.242, "c": 10.356}, "sites": [["Be", "2a", 0, 0, 0], ["Zn", "2c", 0, 0.5, 0.25], ["Si", "2b", 0, 0, 0.5], ["Si", "2d", 0, 0.5, 0.75], ["P", "8g", 0.2372, 0.2519, 0.8803]], "relaxed_in": "r²SCAN", "starting_structure": "a calculated one from the Open Quantum Materials Database"}, "values": {"host_band_gap_eV": 1.97, "stable_charges": [1, 0], "transition_levels": [{"charges": "+1/0", "above_valence_band_eV": 1.68, "below_conduction_band_eV": 0.29}]}, "ground_state": {"method": "r²SCAN", "program": "our DFT code", "energy_above_hull_meV_per_atom": 10, "magnetic_order": "none"}, "notes_on_the_results": {"notes": ["Charges from +1 to −1 were calculated, in a supercell of 48 atoms whose images lie 9.8 Å apart. There, at one mean-value k-point, away from Γ, VASP relaxed ten defect structures with PBEsol, and then, with r²SCAN, the best at each charge that the defect held. A relaxation stops, often at its first step in the second functional, once it is predicted to gain under 4 meV more in the first or 8 meV in the second, and that gain is counted. One that runs out of steps may have up to 50 meV left. The size correction (after Kumagai and Oba) uses a static permittivity of 10.5 to 10.8 by axis. Of two sites it is on the one that is lowest at a charge of +1, by 0.09 eV in PBEsol. Its other charges were started only there, and on another site its levels may differ.", "VASP then ran HSE06 on three of the defect's structures and on the perfect cell, with the atoms held. Those are the states that were stable in r²SCAN or might become so, and the hybrid hasn't tested any other charge. The valence-band top is the perfect cell's highest level, moved by r²SCAN's step from its k-point to the true top, and the gap of 2.0 eV is HSE06's by our DFT code.", "As the Fermi level rises through the gap, the defect's charge goes from +1 to 0. (+1/0) lies 1.68 eV above the valence-band top and 0.29 eV below the conduction-band bottom. No negative state was found to be stable in the gap (though the crossing (0/−1) lies only 0.06 eV inside the conduction band).", "Counting from the valence-band top, the study from r²SCAN's energies, in the same gap, has (+1/0) at 1.57 eV.", "At a charge of +1, it has 4 P at 2.32 Å, where Si had 4 P at 2.25 Å. At a charge of 0, with one unpaired electron and 78% of the atoms' spin on four P and one As, it has 4 P at 2.37 to 2.40 Å, where Si had 4 P at 2.25 Å."]}, "run_times": {"this_property": ["Our DFT code, r²SCAN single point (8 atoms, 75 k-points): 6 s on 4 vCPUs (AMD EPYC).", "Our DFT code, HSE06 single point with band energies (8 atoms, 75 k-points, bands at 4 k-points): 61 s on 16 vCPUs (AMD EPYC).", "Our DFT code, r²SCAN single point with band energies (8 atoms, 128 k-points, bands at 4 k-points): 9 s on 4 vCPUs (AMD EPYC).", "Our DFT code, r²SCAN DFPT Γ-point phonons, permittivity and Born charges with their ground state (8 atoms, 5×5×5 k-mesh, further k-points of its own for the field's response): 15 s on 16 vCPUs (AMD EPYC).", "pydefect, finite-size charge corrections, 11 runs: 2 to 3 s each on 4 vCPUs (AMD EPYC), summing to 26 s.", "Its runs, timed or not, include those on the perfect crystal, and the semilocal search for the defect's structures."]}}